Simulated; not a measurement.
{"formula": "HfNiRh4Zn2", "space_group": "P4/mmm", "property": "magnetic ground state among collinear orders", "method": {"name": "r²SCAN", "program": "dft", "known_error": "On metals of V to Ni other than oxides and halides in our tests, it told rightly whether a magnet has a net moment or is an antiferromagnet in 82 of 96, made strong magnets' net moments 14% too large on average, and gave moments to 13 of 22 that have no magnetic order. Its competing phases and elements may have used any of our builds. Put on one zero, their energies agreed within 0.13 meV per atom in nine of ten, but about one magnetic run in fifty ended in another state."}, "notes": ["The moments are spins alone, and a site's is that within a sphere whose radius is about 0.4 of its atom's shortest bond.", "The values with spin–orbit coupling rest on a further run, with no atom moved and the spins started along c. All the others leave it out.", "The polarisation is averaged over about 0.1 eV.", "Moments that are too large can reverse the polarisation's sign, as they do in iron.", "In our tests r²SCAN made most magnetic metals' net moments too large, a few by over half. A weak moment can be several times too large, and even a large one may not be real."], "caution": "Some of these results are doubtful; see the notes after them.", "structure": {"cell": {"a": 4.285, "c": 6.092}, "sites": [["Hf", "1a", 0, 0, 0], ["Ni", "1d", 0.5, 0.5, 0.5], ["Rh", "4i", 0, 0.5, 0.2641], ["Zn", "1b", 0, 0, 0.5], ["Zn", "1c", 0.5, 0.5, 0]], "relaxed_in": "r²SCAN", "starting_structure": "a calculated one from the Open Quantum Materials Database"}, "values": {"magnetic_order": "ferromagnetic", "kind_of_order_is_decided_in_this_method": true, "net_moment_μB_per_formula_unit": 2.21, "magnetisation_T": 0.23, "site_moments_μB": {"Hf": -0.07, "Ni": 1.17, "Rh": 0.35}, "spin_polarisation_at_fermi_level_percent": 10, "with_spin_orbit": {"sizes_of_spin_moments_μB": {"Ni": 1.17, "Rh": 0.35}, "net_spin_moment_μB_per_formula_unit": 2.21}, "without_it_on_the_same_k_points": {"sizes_of_spin_moments_μB": {"Ni": 1.18, "Rh": 0.35}, "net_spin_moment_μB_per_formula_unit": 2.22}, "list_of_orders": [{"order": "parallel spins", "energy_meV_per_magnetic_atom": 0}, {"order": "spins opposed in none of the Ni–Ni pairs at 4.29 Å and half at 6.09 Å", "energy_meV_per_magnetic_atom": 56}, {"order": "spins opposed in none of the Ni–Ni pairs at 4.29 Å and all at 6.09 Å", "energy_meV_per_magnetic_atom": 82}, {"order": "spins opposed in all of the Ni–Ni pairs at 4.29 Å and none at 6.09 Å", "energy_meV_per_magnetic_atom": 104}]}, "ground_state": {"method": "r²SCAN", "program": "dft", "energy_above_hull_meV_per_atom": 46}, "notes_on_the_results": {"notes": ["By their coarse meshes of k-points, the list's energies can be several meV off.", "This is the lowest state found from nine collinear starts. The list's distances and energies, per Ni, are from rougher runs with fewer k-points, on the structure relaxed from parallel spins. With the full k-points, and relaxed only where that promised a gain, the best other state of short period (spins opposed in none of the pairs at 4.29 Å and all at 6.09 Å) lies 81 meV per Ni higher. An order that turns over less often, as with two layers up and two down, or unevenly, as with one spin in four, lies closer to parallel spins, at +56 meV per Ni in the rougher runs, but isn't counted as the best other state. The list leaves out further states, from +129 up."]}}